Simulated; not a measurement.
{"formula": "CaRuF5", "space_group": "P2_1/c", "property": "Mössbauer parameters", "of": {"nucleus": "99Ru"}, "method": {"name": "r²SCAN", "program": "dft", "known_error": "In our tests its isomer shifts missed 11 measured ones by 0.06 mm/s on average, of a range of 1.9."}, "notes": ["The parameters are for atoms at rest. Velocities are for the γ ray of 89.4 keV. The coupling is eQVzz, for the excited level's tabulated quadrupole moment Q of +231 mb (Stone, IAEA, INDC(NDS)-0833, 2021).", "The hyperfine field rests on the calculated magnetic order, leaves out its orbital and dipolar parts, which can be as large, and isn't given as a value. In our tests on two oxides, with parallel spins, it was 0.9 and 2.9 times the measured one.", "The isomer shift is against Ru metal, from the density at the nucleus by a straight line that is fitted to the measured shifts of 11 sites. Four of those are complex ions, which we calculated in salts of our own choice. We haven't compared this nucleus's calculated couplings with measured ones.", "The gradients are those of the magnetic state, whose order, uneven filling of the orbitals or slight distortion can give a site a gradient or an asymmetry that the structure's symmetry forbids.", "The gradient at Ru depends on how its open d shell is filled, which spin–orbit coupling, left out here, can change. In our tests on four salts of Fe with nearly degenerate d orbitals, the splittings were mostly 1.6 to 3 times too large.", "The remaining notes are on the crystal's structure and ground state.", "r²SCAN can choose the wrong magnetic order, or give one to a crystal that really has none."], "caution": "The crystal's structure or ground state is in some doubt; see the notes after the results.", "values": {"sites": {"Ru": {"isomer_shift_mm_per_s": -0.77, "quadrupole_coupling_mm_per_s": -1.45, "Vzz_1e21_V_per_m2": -18.7, "asymmetry": 0.11, "Vzz_axis": "towards a neighbouring F", "contact_hyperfine_field_T": null}}}, "structure": {"cell": {"a": 5.458, "b": 10.388, "c": 7.608, "beta": 109.69}, "sites": [["Ca", "4e", 0.0371, 0.0204, 0.2573], ["Ru", "4e", 0.388, 0.2467, 0.6017], ["F", "4e", 0.0913, 0.1211, 0.5558], ["F", "4e", 0.1398, 0.1091, -0.0015], ["F", "4e", 0.3169, 0.6389, 0.3593], ["F", "4e", 0.3744, 0.1781, 0.3475], ["F", "4e", 0.3818, 0.6027, 0.7937]], "relaxed_in": "r²SCAN", "starting_structure": "a guess, made by putting other elements into another crystal's structure, and relaxing or resizing it with learned potentials"}, "ground_state": {"method": "r²SCAN", "program": "dft", "energy_above_hull_meV_per_atom": 38, "magnetic_order": "antiferromagnetic", "kind_of_order_is_decided_in_this_method": false}, "notes_on_the_results": {"notes": ["At Ru the calculation gives a contact hyperfine field of size 23.2 T.", "By Löwdin's projections, Ru's d orbitals hold 6.22 electrons, and dxy + dx²−y² − (dxz + dyz)/2 − dz² is −0.73, with z along the axis of Vzz. These counts move charge from anions to cations, so they compare only between sites with like neighbours, and to about 0.03 electron. A positive imbalance makes Vzz more positive, but uneven p orbitals, which aren't counted, often outweigh it.", "The remaining notes are on the crystal's structure and ground state.", "The magnetic order is undecided, since the lowest states are too close to rank with confidence.", "The gap depends on the order: in r²SCAN and on the same k-points, another state, with a net moment of 0.5 μB per formula unit, has a gap that is 0.13 eV narrower.", "Without a U, the gap in r²SCAN of a compound with moments on an open d shell can be several times too narrow.", "The ground state leaves out spin–orbit coupling, which is strong on Ru, and can change or remove the moments, and with them the order and any gap."]}, "run_times": {"this_property": ["r²SCAN single point with electric field gradients (28 atoms, 90 k-points, spin-polarised): 62 s on 16 vCPUs (AMD EPYC).", "r²SCAN single point (28 atoms, 90 k-points, spin-polarised): 70 s on 16 vCPUs (AMD EPYC).", "Together these used 35 vCPU-minutes."]}}